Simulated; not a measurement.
{"formula": "Sc2OSe2", "space_group": "C2/m", "property": "refractive index and optical absorption", "method": {"name": "r²SCAN by independent particles, moved to HSE06's gap, without excitons, local fields, phonons or spin–orbit coupling", "program": "dft", "known_error": "In our tests on 54 crystals with direct gaps over 1.2 eV, it missed the refractive index measured below the gap by 3% on average, while Abbe numbers were about a quarter too high, and absorption near the edge was often only half the measured."}, "notes": ["The onsets share the error of HSE06's gap. In our tests on 150 semiconductors to which it gave 1 to 4 eV, HSE06 missed the measured gap by 0.3 eV on average, and was up to about 1 eV too narrow in ionic ones.", "The remaining notes are on the crystal's structure and ground state.", "The gap in r²SCAN is typically 20 to 30% too narrow, by our tests."], "caution": "Some of these results are doubtful; see the notes after them.", "structure": {"cell": {"a": 11.836, "b": 5.41, "c": 7.361, "beta": 120.63}, "sites": [["Sc", "4i", 0.0246, 0, 0.3163], ["Sc", "4i", 0.3079, 0, 0.8802], ["O", "4i", 0.1269, 0, 0.6318], ["Se", "4i", 0.1805, 0, 0.1093], ["Se", "4i", 0.4601, 0, 0.7164]], "relaxed_in": "r²SCAN", "starting_structure": "a calculated one from the Alexandria database"}, "values": {"refractive_index_at_long_wavelengths": 2.57, "electronic_permittivity": 6.58, "refractive_index_at_589_nm": 2.79, "refractive_index_at_589_nm_by_polarisation": {"at 50° from c": 2.48, "at 19° from a": 2.8, "along b": 3.06}, "birefringence_at_long_wavelengths": 0.376, "birefringence_at_589_nm": 0.576, "abbe_number": null, "onset_of_direct_absorption_at_1_per_μm_eV": 2.59, "onset_above_band_gap_eV": 0.62, "onset_of_direct_absorption_at_10_per_μm_eV": 3.12, "direct_absorption_at_589_nm_per_μm": 0, "efficiency_of_an_ideal_solar_cell_0.5_μm_thick_by_direct_absorption_percent": 7.8}, "ground_state": {"method": "r²SCAN", "program": "dft", "energy_above_hull_meV_per_atom": 44, "magnetic_order": "none"}, "notes_on_the_results": {"notes": ["Every transition is moved up by 0.64 eV, which makes the least direct gap 2.48 eV, as in HSE06. The band gap in HSE06 is 1.97 eV, and without phonons nothing is absorbed between the two.", "The transition across r²SCAN's least direct gap, at Γ, is forbidden or nearly so: its Kane energy 2|p|²/m is under 0.01 eV. The first transition at that point whose mean Kane energy is 1 eV or more lies 0.91 eV higher.", "Some polarisation reaches 1 per μm at 2.57 eV, and at 3.20 eV all of them do, a spread of 0.63 eV. The first polarisation lies along b and the last at 47° from c, 90° apart.", "Up to 9 eV, the mean ε₂, smoothed, has a peak of 8.6 at 4.9 eV.", "The mean index rises by 0.2849 from 656 to 486 nm, for an Abbe number of 6.3, which doesn't count, since the crystal absorbs at or near those wavelengths.", "Sunlight (AM1.5G) offers 15.3 mA/cm² above the band gap of 1.97 eV, of which a film 500 nm thick on a mirror, with no reflection at its front, absorbs 5.2 by direct transitions. With only the radiative loss of a perfect absorber with that gap, a film's efficiency would be 7.8%. With so indirect a gap a real film also absorbs with a phonon's help, as silicon does, and could be far more efficient.", "Spin–orbit coupling, which is left out, narrows the band gap by 0.07 eV, and may move the onsets by as much."]}, "run_times": {"this_property": ["HSE06 single point with band energies (10 atoms, 75 k-points, bands at 3 k-points): 21 s on 16 vCPUs (AMD EPYC).", "r²SCAN single point with independent-particle optics, 2 runs (10 atoms, 100 k-points): 17 s (1 k-point for the optics, 37 empty bands) and 8.1 min (60 empty bands) on 4 vCPUs (AMD EPYC).", "Together these used 39 vCPU-minutes."]}}